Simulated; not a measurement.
{"formula": "Eu3FeO6", "space_group": "Cmc2_1", "property": "electric field gradients and quadrupole couplings", "method": {"name": "r²SCAN+U (U = 2.5 eV on Fe)", "program": "dft", "known_error": "In our tests on 74 crystals, none a known magnet or with a U, 83 quadrupole couplings lay typically 10% from the measured ones, but small ones can be far off, and in four salts with nearly degenerate d orbitals Fe's Mössbauer splittings were mostly 1.6 to 3 times too large."}, "notes": ["The gradients are for atoms at rest. Vzz is the tensor's principal value of largest size. A coupling is the size of eQVzz/h, for the isotope's tabulated quadrupole moment Q (Stone, IAEA, INDC(NDS)-0833, 2021). A site's number counts its element's sites in the structure's order.", "Spin–orbit coupling is left out, which can move the gradients at and beside Eu. In our tests it moved some heavy elements' by next to nothing, and Bi's in Bi₂Se₃ by over half.", "The gradients are those of the magnetic state, whose order, uneven filling of the orbitals or slight distortion can give a site a gradient or an asymmetry that the structure's symmetry forbids. Where it makes a site's atoms differ, the largest is given. An NQR line leaves out the hyperfine field of that order, which would split it.", "The remaining notes are on the crystal's structure and ground state.", "r²SCAN puts Eu's filled 4f levels too high, which narrows the gap of a compound of divalent Eu or closes it, and its volume can be 5% too small. It also binds trivalent Eu too weakly, by about 0.6 eV for each Eu atom beyond its usual error, in our test against measurement.", "Beside the open 4f shell of trivalent Ce, Eu or Yb, the gap in r²SCAN+U usually opens at the 4f levels, and was 4 to 8 times too narrow in our tests on five oxides.", "r²SCAN+U can choose the wrong magnetic order, or give one to a crystal that really has none."], "caution": "Some of these results are doubtful; see the notes after them.", "values": {"sites": {"Eu1": {"Vzz_1e21_V_per_m2": null}, "Eu2": {"Vzz_1e21_V_per_m2": null}, "Fe": {"Vzz_1e21_V_per_m2": -5.32, "asymmetry": 0.54}, "O1": {"Vzz_1e21_V_per_m2": 2.81, "asymmetry": 0.53, "Vzz_axis": "towards a neighbouring Fe", "isotope": "17O", "quadrupole_coupling_size_MHz": 1.74, "highest_NQR_line_MHz": 0.497}, "O2": {"Vzz_1e21_V_per_m2": -1.44, "asymmetry": 0.9, "Vzz_axis": "at 84° to its shortest bond (to Fe)", "isotope": "17O", "quadrupole_coupling_size_MHz": 0.893, "highest_NQR_line_MHz": 0.24}, "O3": {"Vzz_1e21_V_per_m2": 2.44, "asymmetry": 0.17, "Vzz_axis": "at 14° to its shortest bond (to Fe)", "isotope": "17O", "quadrupole_coupling_size_MHz": 1.51, "highest_NQR_line_MHz": 0.451}, "O4": {"Vzz_1e21_V_per_m2": 0.8, "asymmetry": 0.85, "Vzz_axis": "at 31° to its shortest bond (to Eu)", "isotope": "17O", "quadrupole_coupling_size_MHz": 0.497, "highest_NQR_line_MHz": 0.135}}}, "structure": {"cell": {"a": 9.02, "b": 11.369, "c": 5.515}, "sites": [["Eu", "4a", 0, 0.1056, 0], ["Eu", "8b", 0.1928, 0.3937, 0.0394], ["Fe", "4a", 0, 0.3083, 0.5761], ["O", "4a", 0, 0.2851, 0.2377], ["O", "4a", 0, 0.4588, 0.7232], ["O", "8b", 0.155, 0.2363, 0.7551], ["O", "8b", 0.1602, 0.0155, 0.2713]], "relaxed_in": "r²SCAN+U (U = 2.5 eV on Fe)", "starting_structure": "a calculated one from the Materials Project"}, "ground_state": {"method": "r²SCAN+U", "program": "dft", "energy_above_hull_meV_per_atom": 2, "magnetic_order": "ferrimagnetic"}, "notes_on_the_results": {"notes": ["In 10²¹ V/m², Vzz comes out as +3.43 (asymmetry 0.19) at Eu1 and −10.3 (asymmetry 0.90) at Eu2. That isn't given as a value, since the f shell isn't half full, and this calculation can't be relied on for which of its orbitals are filled.", "By Löwdin's projections, O1's p orbital along the axis of Vzz holds 1.65 electrons, and the two across it 1.69 each on average; O2's p orbital along the axis of Vzz holds 1.69 electrons, and the two across it 1.66 each on average; O3's p orbital along the axis of Vzz holds 1.65 electrons, and the two across it 1.67 each on average. These counts move charge from anions to cations, so they compare only between sites with like neighbours, and to about 0.03 electron. In our tests an imbalance of under 0.2 electron followed the gradient poorly.", "Where the asymmetry is near 1, Vzz's sign and axis say little.", "The remaining notes are on the crystal's structure and ground state.", "Its Eu has a moment of about 6 μB, which marks it as trivalent, or nearly so. The real trivalent ion has no moment in its ground state, since its orbital moment, which is left out here, cancels its spin. r²SCAN+U also puts its one empty majority-spin 4f level at or just above the Fermi level, which closes any real gap or makes it far too narrow.", "The electrons with a U may settle in several states, and this is the lowest that a search found in this cell."]}, "run_times": {"this_property": ["r²SCAN+U single point with electric field gradients (20 atoms, 128 k-points, spin-polarised): 2.0 min on 16 vCPUs (AMD EPYC).", "r²SCAN+U single point (20 atoms, 128 k-points, spin-polarised): 2.0 min on 16 vCPUs (AMD EPYC).", "Together these used 65 vCPU-minutes."]}}